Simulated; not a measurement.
{"material": "amorphous Si₅₁Ca₄₉ oxynitride with 34% N", "family": "silicate glasses and oxynitrides", "design": {"base": "Si", "second": "Ca", "second_percent": 49, "third": null, "third_percent": 0, "fourth": null, "fourth_percent": 0, "nitrogen": 34}, "nominal_atomic_percent": {"Ca": 21.39, "N": 19.16, "O": 37.19, "Si": 22.26}, "method": "One cell of this glass, which learned potentials quenched from the melt and DFT then relaxed. One cell's values scatter about the glass's. Springs kept the hot anions from pairing. So fast a quench leaves more disorder than a real glass has, and the composition may really crystallise or unmix. VASP then calculated the cells in r²SCAN+rVV10 at one k-point, without spin. A cell counts as relaxed if no force is over 0.15 eV/Å. A learned potential proposes how the ions follow a strain or a field, and directions in which it slides are pinned. That can leave one cell's modulus a fifth too high. The moduli are Voigt's averages, an upper bound. Neighbours are counted within 1.32 times the cation's usual distance to its three nearest anions, and their means are over the cations. The mean bond length averages each kind of bond's median. The formation energy is from the elements' crystals and molecules, whose runs had their own cutoff and k-meshes, with no correction. The electrons' responses are plain r²SCAN's. The spectrum is of independent electrons on a finer mesh, with the empty bands raised by HSE06's shift. Tauc's line is fitted where α is 30,000 to 200,000 per cm, and no gap is given where it ends well below the cells' lowest transitions. The index is at 633 nm, from ε∞ in a finite field, with that spectrum's dispersion.", "check_against_measurements": {"summary": "Against measurements on dense films and bulk glasses of oxides and oxynitrides, this method's mean error, and its root-mean-square error in a change, were: density 1% low and 5% (45 cases); Young's modulus 18% low and 21% (29 cases); index 1% high and 3% (34 cases); dielectric constant κ 3% low and 37% (76 cases); Tauc gap 13% low and 23% (31 cases, and 1 with no value). Over amorphous materials of all sorts, they were 1% high and 2% for 50 bond lengths, and 1% high and 13% for 53 coordination numbers. No formation energy or thermal conductivity was compared.", "properties": {"density": {"bar": "met", "least_change_taken_as_resolved": "12%"}, "Young's modulus": {"bar": "missed, with an error in a change of 21% (23% among films), against a bar of 11% and 64% for predicting no change", "least_change_taken_as_resolved": "26%"}, "refractive index": {"bar": "missed, with an error in a change of 4.1% among films, against a bar of 3.5% and 19% for predicting no change", "least_change_taken_as_resolved": "7%"}, "dielectric constant κ": {"bar": "missed, with an error in a change of 37% (45% among films), against a bar of 15% and 90% for predicting no change", "least_change_taken_as_resolved": "45%"}, "Tauc gap": {"bar": "missed, with an error in a change of 23%, against a bar of 9% and 39% for predicting no change", "least_change_taken_as_resolved": "26%"}, "mean bond length": {"bar": "missed, with an error in a change of 2.7% among films, against a bar of 2% and 22% for predicting no change", "least_change_taken_as_resolved": "4%"}, "mean coordination number": {"bar": "missed, with an error in a change of 13% (15% among films), against a bar of 10% and 69% for predicting no change", "least_change_taken_as_resolved": "17%"}}}, "atoms_in_the_cell": {"Ca": 22, "N": 20, "O": 38, "Si": 23}, "density_g_per_cm3": 2.927, "youngs_modulus_gpa": 109.875, "mean_coordination": 5.0, "mean_bond_length_angstrom": 2.117, "formation_energy_ev_per_atom": -2.559, "bulk_modulus_gpa": 86.89, "shear_modulus_gpa": 42.612, "failures": [], "structure_from_the_learned_potential": {"cubic_cell_side_angstrom": 11.125, "positions_angstrom": {"Ca": [[5.118, 10.49, 8.52], [7.503, 7.305, 10.64], [5.824, 4.257, 1.262], [3.575, 1.494, 10.731], [0.891, 4.392, 8.15], [5.073, 5.041, 7.548], [6.472, 10.211, 4.375], [5.957, 10.001, 1.189], [0.619, 2.225, 5.335], [1.257, 0.114, 8.172], [2.405, 7.49, 8.296], [9.623, 8.509, 4.495], [9.442, 5.626, 1.831], [1.046, 8.038, 2.45], [1.971, 4.958, 1.37], [8.822, 4.001, 9.462], [3.755, 3.77, 4.301], [6.456, 6.782, 4.882], [8.346, 10.855, 9.51], [9.12, 0.676, 2.437], [1.566, 0.12, 2.611], [7.461, 3.081, 5.64]], "N": [[4.013, 5.289, 0.051], [2.196, 9.449, 6.645], [0.282, 6.939, 9.171], [2.255, 0.47, 4.891], [8.45, 5.279, 5.375], [4.436, 3.128, 8.974], [2.117, 3.495, 10.499], [7.158, 8.932, 8.537], [0.872, 6.705, 6.619], [4.594, 8.331, 7.497], [5.579, 6.635, 9.405], [9.769, 3.805, 3.381], [6.879, 6.499, 7.158], [4.809, 6.223, 3.042], [10.971, 3.407, 1.025], [10.854, 10.299, 1.204], [9.376, 7.739, 6.967], [2.121, 6.272, 3.96], [5.452, 7.821, 0.691], [4.298, 2.158, 6.157]], "O": [[3.207, 7.874, 10.467], [6.823, 3.411, 10.489], [9.547, 8.203, 2.284], [8.928, 10.776, 4.522], [4.779, 2.048, 1.481], [0.371, 6.592, 0.816], [7.186, 6.11, 1.771], [0.683, 9.461, 4.166], [1.922, 2.572, 7.349], [8.774, 10.504, 7.156], [6.462, 8.444, 3.044], [8.192, 10.048, 0.68], [2.966, 5.276, 8.561], [4.644, 0.775, 3.808], [9.303, 5.828, 10.68], [10.785, 2.893, 9.481], [6.83, 0.65, 2.587], [1.158, 1.165, 0.024], [4.312, 5.625, 5.506], [9.333, 1.815, 6.059], [0.211, 4.509, 5.484], [9.653, 5.444, 7.781], [6.953, 3.369, 7.868], [3.376, 0.772, 8.473], [7.443, 8.781, 5.677], [9.723, 8.293, 10.779], [4.633, 10.517, 5.935], [6.419, 1.082, 9.251], [11.025, 1.489, 3.168], [5.982, 3.07, 3.588], [1.685, 9.948, 10.273], [4.262, 10.367, 10.756], [4.01, 8.199, 4.817], [1.584, 3.405, 3.186], [11.117, 11.026, 6.157], [10.614, 6.367, 4.146], [10.567, 11.007, 9.592], [2.653, 9.452, 1.557]], "Si": [[0.614, 2.793, 10.795], [5.608, 1.695, 2.819], [3.019, 9.372, 11.121], [9.567, 9.206, 1.02], [4.569, 6.861, 10.728], [9.9, 4.864, 4.626], [6.187, 2.706, 9.165], [5.924, 7.152, 2.151], [0.9, 6.071, 5.095], [3.869, 0.759, 5.282], [9.488, 0.238, 5.925], [3.389, 4.381, 9.865], [3.741, 6.624, 4.294], [1.354, 10.242, 5.419], [8.137, 8.94, 7.139], [3.492, 2.201, 7.678], [8.461, 6.158, 6.833], [0.027, 3.054, 2.652], [10.708, 6.888, 7.67], [3.798, 9.047, 6.23], [10.594, 6.863, 10.602], [6.012, 7.64, 8.137], [0.377, 10.825, 10.876]]}}, "structure_relaxed_by_dft": {"cubic_cell_side_angstrom": 11.108, "positions_angstrom": {"Ca": [[5.102, 10.461, 8.519], [7.495, 7.302, 10.637], [5.818, 4.265, 1.265], [3.561, 1.492, 10.718], [0.888, 4.387, 8.142], [5.061, 5.024, 7.532], [6.478, 10.213, 4.369], [5.946, 9.991, 1.187], [0.626, 2.219, 5.337], [1.243, 0.142, 8.158], [2.41, 7.484, 8.269], [9.58, 8.497, 4.477], [9.436, 5.584, 1.815], [1.015, 8.022, 2.448], [1.966, 4.94, 1.372], [8.795, 3.995, 9.437], [3.751, 3.763, 4.27], [6.424, 6.804, 4.896], [8.332, 10.853, 9.498], [9.105, 0.662, 2.431], [1.582, 0.116, 2.616], [7.437, 3.074, 5.615]], "N": [[4.001, 5.279, 0.061], [2.205, 9.436, 6.637], [0.3, 6.917, 9.153], [2.255, 0.472, 4.89], [8.432, 5.282, 5.359], [4.427, 3.123, 8.973], [2.103, 3.497, 10.472], [7.145, 8.915, 8.539], [0.879, 6.713, 6.6], [4.596, 8.305, 7.478], [5.567, 6.613, 9.4], [9.764, 3.782, 3.39], [6.865, 6.473, 7.158], [4.82, 6.206, 3.04], [10.959, 3.415, 1.034], [10.837, 10.286, 1.206], [9.358, 7.729, 6.96], [2.114, 6.266, 3.929], [5.437, 7.814, 0.694], [4.301, 2.162, 6.153]], "O": [[3.197, 7.858, 10.444], [6.811, 3.402, 10.481], [9.546, 8.181, 2.275], [8.902, 10.769, 4.517], [4.744, 2.072, 1.484], [0.376, 6.565, 0.814], [7.192, 6.111, 1.75], [0.671, 9.444, 4.165], [1.916, 2.562, 7.35], [8.76, 10.498, 7.153], [6.469, 8.434, 3.048], [8.175, 10.02, 0.67], [2.967, 5.27, 8.542], [4.648, 0.778, 3.806], [9.292, 5.813, 10.649], [10.757, 2.899, 9.467], [6.818, 0.656, 2.56], [1.152, 1.171, 0.021], [4.282, 5.61, 5.494], [9.321, 1.829, 6.055], [0.216, 4.508, 5.481], [9.651, 5.43, 7.761], [6.937, 3.364, 7.853], [3.371, 0.767, 8.47], [7.421, 8.773, 5.681], [9.726, 8.277, 10.755], [4.638, 10.506, 5.928], [6.401, 1.076, 9.236], [11.014, 1.469, 3.166], [5.984, 3.072, 3.58], [1.681, 9.936, 10.261], [4.254, 10.351, 10.752], [4.017, 8.186, 4.8], [1.59, 3.384, 3.195], [11.103, 11.017, 6.147], [10.596, 6.362, 4.135], [10.546, 10.996, 9.574], [2.641, 9.417, 1.566]], "Si": [[0.606, 2.796, 10.782], [5.596, 1.698, 2.806], [3.01, 9.353, 0.001], [9.558, 9.189, 1.011], [4.557, 6.846, 10.721], [9.884, 4.855, 4.622], [6.169, 2.699, 9.153], [5.927, 7.145, 2.149], [0.904, 6.069, 5.081], [3.866, 0.763, 5.279], [9.475, 0.247, 5.921], [3.383, 4.377, 9.854], [3.731, 6.615, 4.272], [1.354, 10.226, 5.415], [8.123, 8.933, 7.142], [3.494, 2.198, 7.672], [8.448, 6.147, 6.822], [0.03, 3.034, 2.654], [10.701, 6.887, 7.654], [3.804, 9.034, 6.214], [10.588, 6.843, 10.579], [6.008, 7.617, 8.134], [0.373, 10.814, 10.861]]}}, "run_times": ["melt and quench on the learned potential PET-MAD-S 1.6 (with VASP's single points, to correct its pressure), 6 runs (96 to 103 atoms): 7,054 to 10,875 s each on 4 vCPUs (AMD EPYC).", "r²SCAN+rVV10 relaxation in VASP, 6 runs (96 to 103 atoms): 418 to 603 s each on 16 vCPUs (AMD EPYC).", "r²SCAN response to a field in VASP, 4 runs (96 to 103 atoms): 1,016 to 2,042 s each on 16 vCPUs (AMD EPYC, Intel Xeon).", "r²SCAN response to a field in VASP (again, by damped steps, as the Born charges had missed their sum rule) (103 atoms): 3,196 s on 16 vCPUs (AMD EPYC).", "r²SCAN+rVV10 force constants in VASP, 4 runs (96 to 103 atoms): 310 to 805 s each on 16 vCPUs (AMD EPYC).", "r²SCAN+rVV10 elastic constants in VASP, 6 runs (96 to 103 atoms): 794 to 1,726 s each on 16 vCPUs (AMD EPYC, Intel Xeon).", "HSE06 levels in VASP, 4 runs (96 to 103 atoms): 137 to 289 s each on 16 vCPUs (AMD EPYC, Intel Xeon).", "r²SCAN optical spectrum in VASP, 4 runs (96 to 103 atoms): 545 to 930 s each on 16 vCPUs (AMD EPYC, Intel Xeon)."]}